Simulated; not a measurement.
{"formula": "KSr(BH4)3", "space_group": "Pna2_1", "property": "electric field gradients and quadrupole couplings", "method": {"name": "r²SCAN", "program": "dft", "known_error": "In our tests on 74 crystals, 83 quadrupole couplings of various elements lay typically 10% from the measured ones, and within 25% four times in five, though small ones can be far off."}, "notes": ["The gradients are for atoms at rest. Vzz is the tensor's principal value of largest size. A coupling is the size of eQVzz/h, for the isotope's tabulated quadrupole moment Q (Stone, IAEA, INDC(NDS)-0833, 2021). A site's number counts its element's sites in the structure's order.", "Our tests had no ²H.", "The remaining notes are on the crystal's structure and ground state.", "The gap in r²SCAN is typically 20 to 30% too narrow, by our tests."], "caution": "Some of these results are doubtful; see the notes after them.", "structure": {"cell": {"a": 8.133, "b": 8.059, "c": 11.247}, "sites": [["K", "4a", 0.025, 0.0084, -0.0176], ["Sr", "4a", 0.0312, 0.4959, 0.2523], ["B", "4a", 0.0594, 0.3961, 0.5138], ["B", "4a", 0.1522, 0.8282, 0.7066], ["B", "4a", 0.2536, 0.7823, 0.3169], ["H", "4a", 0.0004, 0.7059, 0.0811], ["H", "4a", 0.0509, 0.5163, -0.0248], ["H", "4a", 0.0111, 0.8015, 0.6759], ["H", "4a", 0.2077, 0.7433, 0.2178], ["H", "4a", 0.1811, 0.7066, 0.395], ["H", "4a", 0.1525, 0.9516, 0.7691], ["H", "4a", 0.1329, 0.3231, 0.435], ["H", "4a", 0.1565, 0.483, 0.5687], ["H", "4a", 0.1005, 0.2495, 0.8249], ["H", "4a", 0.2312, 0.9313, 0.3293], ["H", "4a", 0.2627, 0.3525, 0.1186], ["H", "4a", 0.2904, 0.2116, 0.262]], "relaxed_in": "r²SCAN", "starting_structure": "a calculated one from the Materials Project"}, "values": {"sites": {"K": {"Vzz_1e21_V_per_m2": 0.68, "asymmetry": 0.08, "isotope": "39K", "quadrupole_coupling_size_MHz": 0.989, "highest_NQR_line_MHz": 0.495}, "Sr": {"Vzz_1e21_V_per_m2": -1.41, "asymmetry": 0.98, "isotope": "87Sr", "quadrupole_coupling_size_MHz": 10.4, "highest_NQR_line_MHz": 1.59}, "B1": {"Vzz_1e21_V_per_m2": 0.089, "asymmetry": 0.49, "Vzz_axis": "towards a neighbouring H", "isotope": "11B", "quadrupole_coupling_size_MHz": 0.087, "highest_NQR_line_MHz": 0.045}, "B2": {"Vzz_1e21_V_per_m2": 0.031, "asymmetry": 0.8, "Vzz_axis": "at 25° to the line to its nearest atom, an H", "isotope": "11B", "quadrupole_coupling_size_MHz": 0.03, "highest_NQR_line_MHz": 0.017}, "B3": {"Vzz_1e21_V_per_m2": 0.1, "asymmetry": 0.77, "Vzz_axis": "at 17° to the line to its nearest atom, an H", "isotope": "11B", "quadrupole_coupling_size_MHz": 0.098, "highest_NQR_line_MHz": 0.054}, "H1": {"Vzz_1e21_V_per_m2": 1.79, "asymmetry": 0.17, "isotope": "2H", "quadrupole_coupling_size_MHz": 0.124, "highest_NQR_line_MHz": 0.098}, "H2": {"Vzz_1e21_V_per_m2": 1.76, "asymmetry": 0.12, "isotope": "2H", "quadrupole_coupling_size_MHz": 0.122, "highest_NQR_line_MHz": 0.095}, "H3": {"Vzz_1e21_V_per_m2": 1.8, "asymmetry": 0.15, "isotope": "2H", "quadrupole_coupling_size_MHz": 0.124, "highest_NQR_line_MHz": 0.098}, "H4": {"Vzz_1e21_V_per_m2": 1.83, "asymmetry": 0.12, "isotope": "2H", "quadrupole_coupling_size_MHz": 0.126, "highest_NQR_line_MHz": 0.099}, "H5": {"Vzz_1e21_V_per_m2": 1.77, "asymmetry": 0.06, "isotope": "2H", "quadrupole_coupling_size_MHz": 0.122, "highest_NQR_line_MHz": 0.093}, "H6": {"Vzz_1e21_V_per_m2": 1.84, "asymmetry": 0.1, "isotope": "2H", "quadrupole_coupling_size_MHz": 0.127, "highest_NQR_line_MHz": 0.098}, "H7": {"Vzz_1e21_V_per_m2": 1.78, "asymmetry": 0.07, "isotope": "2H", "quadrupole_coupling_size_MHz": 0.123, "highest_NQR_line_MHz": 0.095}, "H8": {"Vzz_1e21_V_per_m2": 1.78, "asymmetry": 0.15, "isotope": "2H", "quadrupole_coupling_size_MHz": 0.123, "highest_NQR_line_MHz": 0.097}, "H9": {"Vzz_1e21_V_per_m2": 1.79, "asymmetry": 0.18, "isotope": "2H", "quadrupole_coupling_size_MHz": 0.124, "highest_NQR_line_MHz": 0.099}, "H10": {"Vzz_1e21_V_per_m2": 1.78, "asymmetry": 0.13, "isotope": "2H", "quadrupole_coupling_size_MHz": 0.123, "highest_NQR_line_MHz": 0.097}, "H11": {"Vzz_1e21_V_per_m2": 1.75, "asymmetry": 0.08, "isotope": "2H", "quadrupole_coupling_size_MHz": 0.121, "highest_NQR_line_MHz": 0.093}, "H12": {"Vzz_1e21_V_per_m2": 1.78, "asymmetry": 0.13, "isotope": "2H", "quadrupole_coupling_size_MHz": 0.123, "highest_NQR_line_MHz": 0.096}}}, "ground_state": {"method": "r²SCAN", "program": "dft", "energy_above_hull_meV_per_atom": 0, "magnetic_order": "none"}, "notes_on_the_results": {"notes": ["By Löwdin's projections, B1's p orbital along the axis of Vzz holds 0.93 electrons, and the two across it 0.95 each on average; B2's p orbital along the axis of Vzz holds 0.96 electrons, and the two across it 0.94 each on average; B3's p orbital along the axis of Vzz holds 0.92 electrons, and the two across it 0.94 each on average. These counts move charge from anions to cations, so they compare only between sites with like neighbours, and to about 0.03 electron. In our tests an imbalance of under 0.2 electron followed the gradient poorly.", "Where the asymmetry is near 1, Vzz's sign and axis say little.", "The remaining notes are on the crystal's structure and ground state.", "The crystal's relaxation moved far from the starting structure."]}, "run_times": {"this_property": ["r²SCAN single point with electric field gradients (68 atoms, 72 k-points): 19 s on 16 vCPUs (AMD EPYC).", "r²SCAN single point (68 atoms, 72 k-points): 32 s on 16 vCPUs (AMD EPYC).", "Together these used 14 vCPU-minutes."]}}